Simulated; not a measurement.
{"formula": "Y3Mg3IrCuAl", "space_group": "P-6", "property": "phonon-limited electrical resistivity", "method": {"name": "Harmonic phonons and their coupling to the electrons by linear response in PBEsol, with spin–orbit coupling, and then the Boltzmann equation, whose result our own script scales to the converged plasma energy", "program": "dft", "known_error": "In our tests on 16 heavy metals it gave 0.6 to 1.3 times the measured resistivities, and typically 0.85 times."}, "notes": ["The mesh of phonons stands for a supercell 11 Å wide. The electrons' smearing of 0.4 eV, with which the phonons were calculated, can hide a weak charge-density wave. For the sums over the Fermi surface, the phonons and their coupling were interpolated onto a much denser mesh.", "The resistivity that is given without an axis is the inverse of the conductivity's mean over directions, the mean free path is a mean too, and the plasma energy a root mean square.", "Spin fluctuations are left out, and if they are strong here they would add to the resistivity.", "In our tests on 19 superconductors, which were without spin–orbit coupling, λ in PBEsol missed the value inferred from experiment by a factor of 1.4 on average.", "It's in PBEsol since we don't run r²SCAN's linear response with spin–orbit coupling."], "caution": "Some of these results are doubtful; see the notes after them.", "values": {"resistivity_300K_microohm_cm": 68, "resistivity_by_axis_300K_microohm_cm": {"a": 97, "c": 42}, "resistivity_rise_300K_percent_per_K": 0.35, "resistivity_77K_microohm_cm": 12, "resistivity_of_8nm_wire_along_best_of_three_axes_300K_microohm_cm": 48, "current_weighted_mean_free_path_300K_nm": 3.9, "drude_lifetime_300K_fs": 7.8, "electronic_thermal_conductivity_by_wiedemann_franz_300K_W_per_m_K": 11, "plasma_energy_eV": 3.0, "plasma_energy_by_axis_eV": {"a": 2.4, "c": 4.0}, "root_mean_square_fermi_speed_1e6_m_per_s": 0.3, "states_of_both_spins_at_fermi_level_per_eV_per_atom": 0.82, "electron_phonon_coupling_lambda": 0.43, "transport_electron_phonon_coupling": 0.53, "phonon_energy_below_which_half_of_the_transport_coupling_lies_meV": 12, "phonon_energy_below_which_half_of_the_resistivity_at_77K_lies_meV": 9.3}, "structure": {"cell": {"a": 7.741, "c": 3.821}, "sites": [["Y", "3j", 0.3035, 0.064, 0], ["Mg", "3k", 0.0862, 0.6604, 0.5], ["Ir", "1b", 0, 0, 0.5], ["Cu", "1c", "1/3", "2/3", 0], ["Al", "1f", "2/3", "1/3", 0.5]], "relaxed_in": "r²SCAN", "starting_structure": "a calculated one from the Open Quantum Materials Database"}, "ground_state": {"method": "r²SCAN", "program": "dft", "energy_above_hull_meV_per_atom": 15, "magnetic_order": "none"}, "notes_on_the_results": {"notes": ["The values aren't for the structure given, but for the one to which it relaxes again in PBEsol without spin–orbit coupling, where its volume is 2.7% smaller.", "In μΩ cm, the resistivity is 1207 times the transport coupling, λ_tr, over the square of the plasma energy in eV, times 0.97 for how fully 300 K excites the phonons, and times 1.01 for the rest: the current favours the states that scatter least, and the bands change within kT of the Fermi level. The rise with temperature and the value at 77 K are by Ziman's formula, which at 77 K lay 10 to 80% above the full Boltzmann equation in our tests.", "The wire is a square one along c, the best of three directions at right angles, whose walls scatter every electron diffusely. Wires in other directions may differ: in our two tests on cubic metals, they gave up to 7% more in NiAl, and about twice as much in ReO₃.", "The mean free path isn't scaled to the converged plasma energy, and its convergence with the mesh for the Fermi surface wasn't checked. With an eighth of the points on the mesh for the Fermi surface, the resistivity comes out within 1%, and the wire's differs by 1%. The density of states on the mesh for the Fermi surface is 4% below the converged one, so λ is probably about as much too low. The figure that is given for the states at the Fermi level is the converged one, and not the mesh's. The phonons' own mesh wasn't refined. At q = (0, 0, 0.5) and q = (0.5, 0, 0.5) in the reciprocal axes of the cell that is given, where a distortion would double the primitive cell, the phonons are merely interpolated, so an instability there could be missed."]}, "run_times": {"this_property": ["PBEsol single point, 2 runs (9 atoms): 12 s (54 k-points) and 23 s (637 k-points) on 4 vCPUs (Intel Xeon).", "PBEsol relaxation (9 atoms, 250 k-points, 5 steps): 31 s on 4 vCPUs (Intel Xeon).", "PBEsol relaxation (9 atoms, 637 k-points, 5 steps): 19 s on 16 vCPUs (Intel Xeon).", "PBEsol+SOC DFPT electron–phonon coupling with its ground state, Boltzmann resistivity and Eliashberg equations (9 atoms, 324 k-points, 12-point q-mesh, 6,144-point fine k- and q-mesh): 30 min on 60 vCPUs (Intel Xeon).", "Together these used 30 vCPU-hours."]}}